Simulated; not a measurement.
{"material": "NiSb₃", "family": "compounds of solder joints and wire bonds", "design": {"compound": "NiSb3", "pad": "Ni", "solder": "Sb"}, "formula": "NiSb3", "started_from": "a structure of the plain compound from a list of calculated crystals, which a learned potential may have relaxed", "space_group_of_that_start": "Im-3", "method": "r²SCAN, at 0 K, with the cell and atoms relaxed and without spin–orbit coupling", "check_against_measurements": {"summary": "For plain compounds the change of volume passed its check against diffraction, where differences between two missed by 1.6 percentage points (root mean square, 106 crystals), or 2.1 for those of Fe and Co (19). Differences in the heat missed calorimetry's by 11 kJ for each mole of atoms on 44 crystals, and by 9 on 8 of Fe and Co. Young's modulus was compared with measurements on 15, one of them calculated in another structure, while Fe₃Al, tried later, gave no value. The energy above rivals is unchecked.", "properties": {"change of volume": {"bar": "met", "least_change_taken_as_resolved": "2.2 percentage points"}, "heat of reaction": {"bar": "missed, with an error in a change of 11 kJ for each mole of atoms, against a bar of 8 and 27 for predicting no change", "least_change_taken_as_resolved": "11.1 kJ/mol of atoms"}, "Young's modulus": {"bar": "missed, with an error in a ratio of a factor of 1.33, against a bar of 1.22 and 1.58 for predicting no change", "least_change_taken_as_resolved": "34%"}}}, "warnings": "The compound is in the lowest of the ordered structures that were tried, which isn't always the one that is known, and it may form only when hot or under pressure. Most measured compounds of Cu, Ni, Fe and Co give out more heat than is calculated, so a positive heat needn't mean that one doesn't form. The rivals are the elements and a list of binary compounds, calculated in the same way, with no solid solutions or ternary compounds. Phonons aren't tested.", "volume_change_on_forming_from_the_solid_elements_percent": -7.99, "heat_of_formation_kJ_per_mole_of_atoms": -12.65, "energy_above_its_rivals_kJ_per_mole_of_atoms": 1.46, "rivals_lowest_mixture_by_shares_of_the_atoms": {"Sb": 0.25, "NiSb2": 0.75}, "largest_move_of_an_atom_on_relaxing_angstrom": 0.01, "largest_strain_of_the_cells_shape_percent": 0.0, "passes_the_test_of_stability": true, "test_of_stability": "On relaxing, no atom moves by over 0.6 Å and the cell's shape strains by at most 12%. The crystal also lies at most 5 kJ for each mole of atoms above its rivals, or, if the compound without additives already lies above its own rivals, at most 5 kJ more than that.", "volume_cubic_angstrom_per_atom": 24.225, "density_g_per_cm3": 7.265, "structure_before_relaxing": {"cell_angstrom": [[-4.6177, 4.6177, 4.6177], [4.6177, -4.6177, 4.6177], [4.6177, 4.6177, -4.6177]], "symbols": ["Ni", "Ni", "Ni", "Ni", "Sb", "Sb", "Sb", "Sb", "Sb", "Sb", "Sb", "Sb", "Sb", "Sb", "Sb", "Sb"], "fractional_positions": [[-0.0, 0.5, 0.0], [-0.0, 0.0, 0.5], [0.5, 0.0, 0.0], [0.5, 0.5, 0.5], [0.82123, 0.66173, 0.15949], [0.17877, 0.33827, 0.84051], [0.50224, 0.66173, 0.84051], [0.49776, 0.33827, 0.15949], [0.66173, 0.15949, 0.82123], [0.33827, 0.84051, 0.17877], [0.66173, 0.84051, 0.50224], [0.33827, 0.15949, 0.49776], [0.15949, 0.82123, 0.66173], [0.84051, 0.17877, 0.33827], [0.84051, 0.50224, 0.66173], [0.15949, 0.49776, 0.33827]]}, "structure_after_relaxing": {"cell_angstrom": [[-4.5931, 4.5931, 4.5931], [4.5931, -4.5931, 4.5931], [4.5931, 4.5931, -4.5931]], "symbols": ["Ni", "Ni", "Ni", "Ni", "Sb", "Sb", "Sb", "Sb", "Sb", "Sb", "Sb", "Sb", "Sb", "Sb", "Sb", "Sb"], "fractional_positions": [[-0.0, 0.5, 0.0], [-0.0, 0.0, 0.5], [0.5, 0.0, 0.0], [0.5, 0.5, 0.5], [0.8209, 0.66238, 0.15852], [0.1791, 0.33762, 0.84148], [0.50386, 0.66238, 0.84148], [0.49614, 0.33762, 0.15852], [0.66238, 0.15852, 0.8209], [0.33762, 0.84148, 0.1791], [0.66238, 0.84148, 0.50386], [0.33762, 0.15852, 0.49614], [0.15852, 0.8209, 0.66238], [0.84148, 0.1791, 0.33762], [0.84148, 0.50386, 0.66238], [0.15852, 0.49614, 0.33762]]}, "hill_moduli_GPa": {"young": 100.6, "bulk": 79.3, "shear": 39.0}, "elastic_constants_in_the_relaxed_structures_axes_GPa": [[149.6, 44.2, 44.2, -0.0, 0.0, 0.0], [44.2, 149.6, 44.2, -0.0, -0.0, 0.0], [44.2, 44.2, 149.6, -0.0, -0.0, 0.0], [-0.0, -0.0, -0.0, 31.8, 0.0, 0.0], [0.0, -0.0, -0.0, 0.0, 31.8, 0.0], [0.0, 0.0, 0.0, 0.0, 0.0, 31.8]], "elasticity": "Voigt order xx, yy, zz, yz, xz, xy, with engineering shears, from stresses under strains of about 1% with the atoms relaxed. The moduli are Hill's means for random grains.", "run_times": ["r²SCAN relaxation of the cell, 2 runs (16 atoms): 27 to 62 s each on 16 vCPUs (AMD EPYC).", "r²SCAN relaxation in a strained cell, 3 runs (16 atoms): 65 to 159 s each on 16 vCPUs (AMD EPYC).", "r²SCAN bands in the DFT code (16 atoms): 15 s on 16 vCPUs (AMD EPYC)."]}